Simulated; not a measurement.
{"formula": "LiUCl5", "space_group": "C2/c", "property": "refractive index and optical absorption", "method": {"name": "r²SCAN+U by independent particles, moved to HSE06's gap, without excitons, local fields, phonons or spin–orbit coupling", "program": "dft", "known_error": "We have no test on magnets, and in our tests on 54 other crystals with direct gaps over 1.2 eV, it missed the refractive index measured below the gap by 3% on average."}, "notes": ["In a magnet one shift for all transitions is crude, and those within an ion's own shell, which colour many such crystals, are missing. With uranium, spin–orbit coupling could lower the edge by anything from almost nothing to about 1.2 eV, and no value from this spectrum is corrected for that. If p, d or f levels of uranium form a band edge, spin–orbit coupling mixes them, which can brighten a weak or forbidden transition, though not one that parity forbids, and can shrink the spread between polarisations. r²SCAN+U misplaces the f levels of uranium, so the transitions from or to them are unreliable.", "Spin–orbit coupling, which is left out, splits a partly filled f shell, and may change the gap and this spectrum markedly.", "The onsets share the error of HSE06's gap. We have no test on such magnets, and in our tests on four magnetic dioxides of actinides HSE06 missed the measured gap by 0.3 eV on average.", "The remaining notes are on the crystal's structure and ground state.", "The ground state's moments on uranium are the spins alone, without the orbital moments that spin–orbit coupling brings. The real moments on uranium, and their order, may be quite different, or they may vanish.", "In our tests on UO₂, CeO₂ and CeF₃, the gap in r²SCAN+U was about 1 to 3 eV too narrow (against the measured gaps in Chen and Kaltsoyannis, J. Phys. Chem. C 126, 11426, 2022; Lukens et al., Chemical Science, 2023; and Itoh et al., Journal of Luminescence, 2009).", "With spin–orbit coupling a gap in r²SCAN+U is usually too narrow, so it needn't be nearer the real one than the gap without.", "r²SCAN+U can choose the wrong magnetic order, or give one to a crystal that really has none."], "caution": "Some of these results are doubtful; see the notes after them.", "structure": {"cell": {"a": 10.385, "b": 9.534, "c": 10.077, "beta": 118.48}, "sites": [["Li", "4e", 0, 0.1429, 0.25], ["U", "4c", 0.25, 0.25, 0], ["Cl", "4e", 0, 0.6675, 0.25], ["Cl", "8f", 0.1244, 0.2995, 0.1647], ["Cl", "8f", 0.1619, -0.0091, 0.9628]], "relaxed_in": "r²SCAN+U (U = 1 eV on uranium)", "starting_structure": "a calculated one from the Alexandria database"}, "values": {"refractive_index_at_long_wavelengths": 1.68, "electronic_permittivity": 2.83, "refractive_index_at_589_nm": 1.71, "refractive_index_at_589_nm_by_polarisation": {"at 58° from a": 1.69, "along b": 1.72, "at 29° from c": 1.73}, "birefringence_at_long_wavelengths": 0.036, "birefringence_at_589_nm": 0.038, "abbe_number": 31, "onset_of_direct_absorption_at_1_per_μm_eV": 3.76, "onset_above_band_gap_eV": 0.55, "onset_of_direct_absorption_at_10_per_μm_eV": 4.94, "direct_absorption_at_589_nm_per_μm": 0, "efficiency_of_an_ideal_solar_cell_0.5_μm_thick_by_direct_absorption_percent": 0.5}, "ground_state": {"method": "r²SCAN+U", "program": "dft", "energy_above_hull_meV_per_atom": 34, "magnetic_order": "ferromagnetic", "kind_of_order_is_decided_in_this_method": false}, "notes_on_the_results": {"notes": ["Every transition is moved up by 1.47 eV, which makes the least direct gap 3.23 eV, as in HSE06. The band gap in HSE06 is 3.21 eV, and without phonons nothing is absorbed between the two.", "The transition across r²SCAN+U's least direct gap, at Γ, is forbidden or nearly so: its Kane energy 2|p|²/m is under 0.01 eV. No transition at that point up to 3.0 eV higher has a mean Kane energy of 1 eV.", "Direct absorption that is under 1 per μm, but can still matter in a thick piece, begins at the least direct gap of 3.23 eV.", "Some polarisation reaches 1 per μm at 3.71 eV, but from 4.25 to 4.50 eV none does, and only at 4.59 eV do they all. The first polarisation lies at 59° from a and the last along b, 90° apart. In between, the strongest absorption falls back to 0.01 per μm, at 4.45 eV.", "Up to 10 eV, the mean ε₂, smoothed by 0.1 eV, has peaks of 0.88 at 5.1 eV, 1.9 at 6.2 eV and 3.4 at 8.1 eV.", "A weaker band lies below the main absorption, and the onset at 1 per μm may be either's.", "The remaining notes are on the crystal's structure and ground state.", "The magnetic order is undecided, since the lowest states are too close to rank with confidence."]}, "run_times": {"this_property": ["HSE06 single point with band energies, 2 runs (14 atoms, 18 k-points, bands at 4 k-points, spin-polarised): 7.7 to 18 min each on 16 vCPUs.", "PBEsol+U single point, 2 runs (14 atoms, 9 k-points, spin-polarised): 11 s to 3.4 min each on 4 vCPUs (Intel Xeon).", "PBEsol+U search for the lowest filling of the orbitals (14 atoms, 9 k-points, spin-polarised, light settings): 2.5 min on 4 vCPUs (Intel Xeon).", "r²SCAN+U single point with independent-particle optics, 2 runs (14 atoms, 96 k-points, spin-polarised): 2.4 min (1 k-point for the optics, 52 empty bands) and 19 min (101 empty bands, k·p interpolation between the k-points) on 16 vCPUs (Intel Xeon).", "Together these used 13 vCPU-hours."]}}